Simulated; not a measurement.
{"material": "amorphous SiO₂/largely crystalline HfO₂ with an oxide layer of 50% Dy and 50% Nb", "family": "dipole layers between amorphous silica and largely crystalline hafnia", "design": {"dopant": "Dy", "codopant": "Nb", "share": 50}, "added_cations_1e14_per_cm2": {"Dy": 3.63, "Nb": 3.63}, "method": "Learned potentials made this structure. NEP89 quenched the two films, and PET-MAD relaxed them, and then, with every mass set to 25 u, melted the middle of the stack at 5000 K, held it at 3200 K for 4.5 ps, cooled it to 1400 K in 9 ps and then to 100 K, and relaxed it. r²SCAN in our DFT code at 500 eV (PAW, Γ point, dipole correction) then relaxed it for up to 12 steps, towards 0.12 eV/Å. Atoms tagged 0 stayed where the potentials put them, and those tagged 2 moved as one body. The undoped stacks' and crystalline oxides' values were calculated beforehand in our DFT code, with the same PAW files. A threshold shift is the vacuum step of a blank, which is the same stack with a layer of HfO₂, less this stack's. The learned potential is poor for open 4f shells, so it melted Y in place of Dy, and only the DFT relaxation tells the two apart. There Dy is trivalent, with its 4f electrons held in the core, so their levels are left out of the gap.", "check_against_measurements": "This method missed its check: for six elements, differences between mean shifts were 0.32 V off, where 0.25 was allowed and predicting no change gives 0.44. That supports a large change's direction, and not its size. The other quantities are unchecked. Measured with Dy alone, in other stacks: about −0.25 V from a 1 nm cap, of which an unknown share reached the interface (Van Elshocht et al., Journal of Vacuum Science and Technology B 27, 209, 2009). No measured shift was compared for Nb.", "limits": "There is no silicon channel, gate metal or fixed charge, and the layer was put at the interface by hand. The potentials have no explicit long-range electrostatics. PET-MAD's energies favour large dipoles more than r²SCAN's do, so it probably exaggerates differences between layers. The slab's free faces can set its gap. The melt's height is fixed by an assumed volume for each oxide, which the added thickness mostly repeats.", "note": "This is one small glass. Its step scatters from glass to glass by 0.6 to 1.2 V, depending on the layer, so only the mean of many is a prediction. A state's shares are as our DFT code divides it among the atoms, and another division would give other shares.", "caution": "Some of these results are doubtful; see the notes after them.", "zero_of_the_shifts": "The blank only adds HfO₂ to HfO₂, which should shift nothing, yet its vacuum step lies 0.26 ± 0.05 V from that of the stack with no layer, for an unknown cause. So the zero of these shifts is unsure by about that much, and those from the blank were mostly more negative than the measured ones.", "threshold_shift_of_all_cells_V": {"mean": -0.308, "standard_error": 0.074, "cells": 126, "mean_from_the_stack_with_no_layer": -0.041}, "r2SCAN": {"vacuum_step_hafnia_less_silica_eV": -0.559, "slab_gap_eV": 2.422, "highest_filled_state_shares": {"Si": 0.0, "O": 0.93, "Hf": 0.07, "Dy": 0.0, "Nb": 0.0}, "lowest_empty_state_shares": {"Si": 0.02, "O": 0.3, "Hf": 0.03, "Dy": 0.0, "Nb": 0.66}, "threshold_shift_V": -1.219, "largest_force_left_eV_per_angstrom": 0.119, "dopants": {"Dy": {"effective_coordination_number": 5.05, "oxygen_bond_angstrom": 2.223, "share_of_its_oxygens_on_Si": 0.5, "share_of_its_oxygens_on_Hf": 0.56}, "Nb": {"effective_coordination_number": 4.48, "oxygen_bond_angstrom": 1.913, "share_of_its_oxygens_on_Si": 0.17, "share_of_its_oxygens_on_Hf": 0.83}}, "Si_O_Si_bridges": 41, "oxygens_on_one_Si": 14, "O_O_bonds": 0}, "structure_from_the_learned_potentials": {"cell_angstrom": [10.5, 10.5, 30.0], "elements": "Si O O Si O O O O O O O O O O Si O O O O Si O Si O Si O O O Si O O Si O Si Si O O O O O Si O O Si Si Si Si Si O O O O O O Si Si O O O Si Si Si Si O O O O O O Si Si O O O O O Hf O O Hf Hf O O O Hf Hf O Hf O Hf O O Hf O O O O O O O O O O Hf Hf O Hf O Hf Hf Hf O O Hf O O O O O O O O Hf O O O O O O Hf O O Hf O Hf Hf O Hf O Hf Hf Hf O O O O O O O O Dy O Nb Dy O Nb O O Nb O Dy O O Nb Dy O O O O", "tags": "011000001100101101111111010100100110011011101011111001101100001100000110122221121212221222111222221221211121111121112211121121211222111122212122111111111111111111111111", "positions_angstrom": [[5.218, 5.362, 8.23], [1.523, 5.112, 12.668], [5.203, 2.408, 10.631], [4.324, 3.213, 6.341], [1.137, 1.319, 6.157], [6.629, 0.207, 6.36], [0.399, 10.289, 8.311], [4.559, 6.758, 7.671], [3.008, 6.75, 11.278], [4.333, 1.167, 12.826], [2.836, 3.386, 5.7], [2.194, 7.564, 6.887], [0.719, 8.756, 10.402], [7.838, 1.337, 8.477], [1.792, 2.924, 9.67], [8.283, 4.51, 10.043], [4.456, 1.588, 6.47], [8.758, 9.372, 9.478], [7.986, 7.015, 9.283], [9.994, 2.024, 11.524], [5.363, 5.091, 9.832], [4.828, 9.482, 9.528], [4.148, 10.214, 10.839], [4.793, 10.356, 13.75], [0.028, 6.51, 5.739], [0.227, 1.244, 12.687], [10.154, 7.907, 7.892], [8.137, 4.388, 11.659], [5.563, 3.87, 5.465], [4.366, 4.037, 7.764], [4.113, 1.353, 11.215], [4.326, 9.26, 6.519], [7.028, 4.199, 6.167], [9.028, 5.76, 9.287], [8.471, 5.731, 12.517], [3.38, 8.829, 8.883], [7.637, 2.713, 6.375], [5.732, 8.125, 9.558], [3.556, 9.273, 13.635], [1.472, 2.885, 6.436], [4.019, 4.357, 11.977], [7.464, 7.99, 11.623], [7.304, 8.316, 10.066], [0.607, 7.782, 6.569], [2.72, 5.203, 11.488], [0.201, 0.11, 6.69], [7.008, 8.256, 13.158], [5.13, 0.228, 15.303], [10.184, 6.131, 10.447], [6.146, 9.639, 13.174], [2.719, 9.295, 17.02], [1.792, 2.91, 8.027], [9.182, 0.542, 6.378], [5.301, 3.998, 11.05], [8.004, 0.39, 9.771], [9.522, 5.233, 7.788], [6.739, 10.061, 10.308], [2.736, 1.832, 10.481], [10.381, 8.952, 9.124], [7.81, 1.194, 6.875], [5.103, 0.162, 6.912], [3.623, 8.076, 7.458], [0.318, 2.58, 10.236], [8.787, 1.128, 10.914], [5.194, 0.178, 8.519], [0.514, 9.245, 5.855], [6.644, 5.122, 7.462], [0.252, 3.848, 5.963], [9.777, 5.136, 6.201], [1.211, 9.974, 17.15], [2.208, 4.424, 10.145], [8.309, 4.967, 5.479], [0.204, 9.881, 20.916], [5.37, 8.569, 22.71], [5.372, 5.85, 22.526], [1.874, 7.104, 24.107], [1.873, 5.851, 22.526], [0.046, 8.866, 17.539], [8.791, 5.622, 20.408], [5.368, 1.849, 24.099], [7.318, 7.008, 20.747], [3.619, 0.556, 24.464], [0.59, 10.428, 15.708], [7.12, 9.687, 22.996], [0.121, 4.442, 23.013], [1.868, 3.324, 22.717], [6.576, 0.56, 16.67], [7.117, 2.996, 24.533], [8.867, 1.849, 24.102], [8.87, 3.327, 22.72], [3.69, 3.703, 17.174], [1.654, 0.48, 20.332], [8.076, 0.534, 15.417], [7.12, 8.251, 24.529], [1.864, 0.6, 22.512], [8.874, 5.855, 22.532], [8.867, 0.602, 22.513], [1.872, 8.571, 22.709], [8.334, 4.333, 18.77], [0.118, 2.996, 24.535], [5.369, 0.598, 22.512], [8.449, 4.018, 15.286], [3.62, 4.439, 23.006], [2.057, 6.27, 20.496], [0.184, 5.198, 20.833], [5.479, 6.181, 20.408], [3.622, 8.252, 24.528], [0.47, 6.897, 17.818], [3.132, 3.633, 19.166], [5.449, 0.576, 20.322], [1.918, 2.438, 20.044], [3.832, 7.357, 20.469], [5.371, 7.103, 24.108], [10.123, 5.798, 14.241], [5.331, 4.935, 18.763], [4.802, 2.437, 19.607], [7.117, 0.554, 24.468], [3.624, 5.808, 24.48], [4.129, 7.113, 17.213], [5.792, 7.744, 18.978], [3.559, 10.086, 20.582], [3.621, 9.687, 22.992], [6.969, 4.517, 20.843], [3.341, 5.605, 15.176], [7.121, 5.808, 24.486], [1.799, 7.792, 19.132], [8.871, 8.574, 22.718], [1.409, 0.483, 18.358], [3.88, 8.586, 18.728], [5.371, 3.323, 22.714], [0.128, 5.808, 24.489], [1.867, 1.849, 24.1], [6.821, 2.438, 17.484], [7.595, 8.495, 19.321], [1.298, 5.041, 15.085], [1.058, 3.184, 15.008], [0.122, 9.689, 22.994], [0.116, 0.554, 24.469], [8.873, 7.106, 24.114], [7.908, 6.053, 14.78], [7.12, 4.441, 23.011], [0.788, 7.831, 12.88], [3.618, 2.997, 24.529], [0.125, 8.252, 24.528], [8.425, 8.184, 13.978], [5.159, 10.289, 18.469], [6.96, 9.748, 20.726], [9.273, 7.103, 19.119], [6.603, 4.059, 11.994], [10.118, 1.674, 14.751], [7.129, 1.833, 20.188], [10.455, 6.313, 12.406], [3.146, 7.913, 15.364], [0.131, 4.953, 16.936], [9.096, 3.839, 17.004], [9.727, 2.208, 17.021], [9.201, 3.292, 12.223], [6.599, 3.251, 19.211], [6.201, 5.242, 15.915], [9.086, 9.062, 15.869], [1.966, 5.291, 18.767], [6.255, 7.037, 13.92], [4.563, 5.285, 16.671], [2.421, 8.721, 11.617], [3.589, 4.801, 20.83], [7.607, 9.533, 17.554], [8.66, 6.907, 16.357], [1.3, 7.044, 16.01]]}, "structure_after_r2SCAN": {"cell_angstrom": [10.5, 10.5, 30.0], "elements": "Si O O Si O O O O O O O O O O Si O O O O Si O Si O Si O O O Si O O Si O Si Si O O O O O Si O O Si Si Si Si Si O O O O O O Si Si O O O Si Si Si Si O O O O O O Si Si O O O O O Hf O O Hf Hf O O O Hf Hf O Hf O Hf O O Hf O O O O O O O O O O Hf Hf O Hf O Hf Hf Hf O O Hf O O O O O O O O Hf O O O O O O Hf O O Hf O Hf Hf O Hf O Hf Hf Hf O O O O O O O O Dy O Nb Dy O Nb O O Nb O Dy O O Nb Dy O O O O", "tags": "011000001100101101111111010100100110011011101011111001101100001100000110122221121212221222111222221221211121111121112211121121211222111122212122111111111111111111111111", "positions_angstrom": [[5.218, 5.362, 8.23], [1.532, 5.152, 12.571], [5.193, 2.444, 10.513], [4.324, 3.213, 6.341], [1.137, 1.319, 6.157], [6.629, 0.207, 6.36], [0.399, 10.289, 8.311], [4.559, 6.758, 7.671], [3.068, 6.765, 11.206], [4.417, 1.25, 12.737], [2.836, 3.386, 5.7], [2.194, 7.564, 6.887], [0.659, 8.738, 10.436], [7.838, 1.337, 8.477], [1.779, 2.943, 9.653], [8.315, 4.49, 10.044], [4.456, 1.588, 6.47], [8.747, 9.357, 9.443], [7.981, 6.99, 9.218], [10.002, 1.999, 11.441], [5.393, 5.116, 9.826], [4.853, 9.484, 9.519], [4.16, 10.252, 10.794], [4.871, 10.419, 13.623], [0.028, 6.51, 5.739], [0.307, 1.202, 12.533], [10.154, 7.907, 7.892], [8.166, 4.357, 11.659], [5.563, 3.87, 5.465], [4.366, 4.037, 7.764], [4.122, 1.396, 11.144], [4.326, 9.26, 6.519], [7.028, 4.199, 6.167], [9.036, 5.75, 9.285], [8.489, 5.709, 12.492], [3.38, 8.829, 8.883], [7.637, 2.713, 6.375], [5.728, 8.112, 9.503], [3.648, 9.338, 13.449], [1.472, 2.885, 6.436], [4.032, 4.363, 11.935], [7.434, 7.93, 11.545], [7.301, 8.282, 10.001], [0.607, 7.782, 6.569], [2.749, 5.224, 11.425], [0.201, 0.11, 6.69], [7.064, 8.3, 13.075], [5.183, 0.311, 15.163], [10.187, 6.162, 10.426], [6.244, 9.706, 13.071], [2.783, 9.339, 16.664], [1.792, 2.91, 8.027], [9.182, 0.542, 6.378], [5.323, 4.004, 11.02], [7.991, 0.366, 9.751], [9.522, 5.233, 7.788], [6.724, 10.03, 10.268], [2.717, 1.85, 10.459], [10.381, 8.952, 9.124], [7.81, 1.194, 6.875], [5.103, 0.162, 6.912], [3.623, 8.076, 7.458], [0.285, 2.604, 10.158], [8.766, 1.104, 10.894], [5.194, 0.178, 8.519], [0.514, 9.245, 5.855], [6.644, 5.122, 7.462], [0.252, 3.848, 5.963], [9.777, 5.136, 6.201], [1.292, 10.036, 16.842], [2.21, 4.441, 10.099], [8.309, 4.967, 5.479], [0.172, 10.062, 20.628], [5.353, 8.776, 22.434], [5.354, 6.056, 22.249], [1.856, 7.311, 23.831], [1.855, 6.057, 22.249], [0.128, 8.937, 17.233], [8.797, 5.785, 20.149], [5.351, 2.056, 23.822], [7.302, 7.168, 20.503], [3.601, 0.762, 24.187], [0.607, 10.525, 15.442], [7.102, 9.893, 22.72], [0.103, 4.648, 22.737], [1.85, 3.531, 22.44], [6.633, 0.687, 16.495], [7.1, 3.203, 24.257], [8.85, 2.056, 23.825], [8.853, 3.534, 22.444], [3.69, 3.812, 16.943], [1.643, 0.624, 20.056], [8.101, 0.636, 15.204], [7.102, 8.457, 24.253], [1.846, 0.807, 22.236], [8.857, 6.062, 22.255], [8.85, 0.809, 22.236], [1.855, 8.778, 22.433], [8.374, 4.442, 18.575], [0.101, 3.202, 24.258], [5.351, 0.805, 22.235], [8.542, 4.022, 15.114], [3.603, 4.646, 22.729], [2.046, 6.437, 20.212], [0.181, 5.351, 20.565], [5.471, 6.359, 20.134], [3.604, 8.459, 24.252], [0.433, 6.944, 17.54], [3.089, 3.764, 18.915], [5.415, 0.734, 20.065], [1.833, 2.589, 19.736], [3.826, 7.515, 20.168], [5.354, 7.309, 23.832], [10.193, 5.802, 14.138], [5.34, 5.074, 18.503], [4.784, 2.589, 19.344], [7.1, 0.761, 24.192], [3.606, 6.014, 24.204], [4.194, 7.182, 16.952], [5.807, 7.907, 18.715], [3.556, 10.244, 20.33], [3.604, 9.894, 22.716], [6.942, 4.692, 20.573], [3.445, 5.618, 14.933], [7.104, 6.014, 24.21], [1.804, 7.914, 18.829], [8.854, 8.78, 22.442], [1.57, 0.501, 18.077], [3.886, 8.718, 18.43], [5.353, 3.53, 22.438], [0.111, 6.015, 24.212], [1.85, 2.056, 23.824], [6.958, 2.579, 17.289], [7.611, 8.648, 19.118], [1.4, 5.014, 14.963], [1.164, 3.167, 14.833], [0.105, 9.896, 22.718], [0.098, 0.761, 24.193], [8.856, 7.312, 23.838], [7.985, 6.077, 14.696], [7.103, 4.648, 22.734], [0.999, 7.839, 12.916], [3.601, 3.203, 24.253], [0.108, 8.458, 24.251], [8.544, 8.2, 13.783], [5.178, 10.44, 18.202], [6.943, 9.927, 20.47], [9.28, 7.269, 18.905], [6.625, 4.008, 11.967], [10.114, 1.773, 14.537], [7.091, 2.006, 20.016], [10.497, 6.417, 12.384], [3.196, 7.889, 15.075], [0.154, 4.933, 16.744], [9.121, 3.795, 16.858], [9.789, 2.181, 16.863], [9.217, 3.235, 12.213], [6.595, 3.407, 19.01], [6.333, 5.264, 15.792], [9.127, 9.192, 15.662], [1.943, 5.421, 18.501], [6.312, 7.145, 13.923], [4.647, 5.356, 16.459], [2.471, 8.748, 11.515], [3.568, 4.959, 20.554], [7.652, 9.641, 17.323], [8.835, 6.978, 16.199], [1.388, 7.022, 15.812]]}, "notes_on_the_results": {"known_limit": "Where our DFT code holds a lanthanide's 4f shell in the core, it uses pslibrary's PAW files with an added f projector. That projector was set by agreement with VASP, so a repeat in VASP isn't wholly independent. "}, "run_times": ["melt and quench of 2 cells with the learned potential PET-MAD, 64 runs (168 atoms): 1,987 to 5,715 s each on 4 vCPUs (AMD EPYC, Intel Xeon).", "r²SCAN relaxation in our DFT code, 127 runs (168 atoms): 121 to 622 s each on 16 vCPUs (AMD EPYC, Intel Xeon).", "HSE06 single point in our DFT code, 4 runs (168 atoms): 424 to 1,151 s each on 16 vCPUs (AMD EPYC, Intel Xeon)."]}